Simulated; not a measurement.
{"formula": "BaCuSeF", "space_group": "P4/nmm", "property": "the gap and the moments in a hybrid functional", "method": {"name": "a hybrid functional, starting from the crystal as relaxed in r²SCAN", "program": "dft", "settings": {"hybrid": "r2SCAN0"}, "run_in": "r²SCAN0", "as_run": ["The DFT code calculated the crystal as relaxed in r²SCAN, with no atom moved, in r²SCAN0, which has 25% exact exchange at every range, with the rest of exchange and correlation from r²SCAN."], "in_general": "Bands and any moments are made self-consistent in the hybrid from the ground state's magnetic order, with atoms held and without spin–orbit coupling. The less a crystal screens, the more exact exchange it needs. In our tests against 125 nonmagnetic solids' measured gaps, HSE06 was mostly nearer where PBE0 gave under 5 eV, which averaged 0.5 too wide. PBE0 was nearer above. Beyond 6.5 eV both fell short. The DFT code gives the levels and the moments, and our own scripts find the band edges among them."}, "notes": ["The DFT code calculated the crystal as relaxed in r²SCAN, with no atom moved, in r²SCAN0, which has 25% exact exchange at every range, with the rest of exchange and correlation from r²SCAN."], "values": {"band_gap_by_r²SCAN0_in_eV": 3.48}, "structure": {"origin_choice": 2, "cell": {"a": 4.221, "c": 9.17}, "sites": [["Ba", "2c", 0.25, 0.25, 0.3288], ["Cu", "2a", 0.75, 0.25, 0], ["Se", "2c", 0.25, 0.25, 0.8483], ["F", "2b", 0.75, 0.25, 0.5]], "relaxed_in": "r²SCAN", "starting_structure": "a calculated one from the Materials Project"}, "notes_on_the_results": {"notes": ["Band gap (r²SCAN0): 3.48 eV, direct, at Γ. r²SCAN's own gap is 1.73 eV, and direct."]}, "run_times": {"this_calculation": ["r²SCAN0 single point (8 atoms, 64 k-points): 29 s on 16 vCPUs (AMD EPYC)."]}}